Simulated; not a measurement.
{"formula": "NbO2", "space_group": "I4_1/a", "property": "a dopant's or impurity's charge states, levels and formation energy", "of": {"defect": "interstitial Mo"}, "series": ["Guests between the atoms in NbO2 (I4_1/a)", "Mo between the atoms in different crystals"], "results": {"r²SCAN": {"method": {"name": "r²SCAN supercell at one k-point, searched from several starting structures in PBEsol, corrected for its size, and set against HSE06's band edges", "program": "VASP 6.6.1 for the supercells and the alignment of the band edges, and our DFT code for the host's permittivities, gap in HSE06 and competing phases, with our own scripts for the search, the relaxations and the size correction", "known_error": "As it's run here, against 10 measured levels of interstitials (all in Si or Ge), this method was 0.08 eV off on average, or 7% of the gap (18% at worst), where guessing mid-gap is 27% off. Any that it didn't find in the gap (2) count as at its edge. That passed our mark. As it's run here, against 33 measured levels of 4d and 5d metals on a site (21 in Si or Ge), this method was 0.18 eV off on average, or 14% of the gap (35% at worst), and mostly too high, where guessing mid-gap is 26% off. Any that it didn't find in the gap (5) count as at its edge. That passed our mark. The tests of the method as it's run here weren't blind: the calculation, and our rules for which values count, were refined after results on those cases had been seen, though nothing was fitted to them. Formation energies were checked only for 8 interstitial 3d metals in Si, and were 0.43 eV (16%) from measured ones on average, and mostly too low.", "formation_energies": "They are VASP's, and aren't shifted to our DFT code's, since no repeat in that code gave one. Only one of the host's elements is set by our DFT code's formation energy of the host. VASP's PAW files here are lighter, and on 247 binary compounds such files' formation energies differed from our DFT code's by 2% on average, but by up to 0.6 eV an ion in oxides."}, "values": {"stable_charges": null, "transition_levels": null, "formation_energy_with_fermi_level_at_valence_band_top_eV": null, "formation_energy_with_fermi_level_in_mid_gap_eV": null}}, "HSE06": {"method": {"name": "HSE06 supercell at one k-point, with the atoms relaxed from where r²SCAN left them after a search in PBEsol, and corrected for its size", "program": "Our DFT code, after the semilocal runs in VASP 6.6.1, with our own scripts for the search, the relaxations and the size correction", "known_error": "As it's run here, against 9 measured levels of interstitials (all in Si or Ge), this method was 0.13 eV off on average, or 12% of the gap (28% at worst), where guessing mid-gap is 26% off. Any that it didn't find in the gap (2) count as at its edge. That missed our pass mark, since it lacked over a fifth of the levels. It gave no value for 1 more. As it's run here, against 33 measured levels of 4d and 5d metals on a site (21 in Si or Ge), this method was 0.12 eV off on average, or 10% of the gap (32% at worst), and mostly too high, where guessing mid-gap is 26% off. Any that it didn't find in the gap (6) count as at its edge. That passed our mark. The tests of the method as it's run here weren't blind: the calculation, and our rules for which values count, were refined after results on those cases had been seen, though nothing was fitted to them."}, "values": {"stable_charges": null, "transition_levels": null}}, "DD-RSH-CAM": {"method": {"name": "DD-RSH-CAM supercell at one k-point, with the atoms relaxed from where r²SCAN left them after a search in PBEsol, and corrected for its size", "program": "Our DFT code, after the semilocal runs in VASP 6.6.1, with our own scripts for the search, the relaxations and the size correction", "known_error": "As it's run here, against 9 measured levels of interstitials (all in Si or Ge), this method was 0.23 eV off on average, or 20% of the gap (54% at worst), and mostly too high, where guessing mid-gap is 26% off. Any that it didn't find in the gap (2) count as at its edge. That missed our pass mark, since it lacked over a fifth of the levels. It gave no value for 1 more. As it's run here, against 31 measured levels of 4d and 5d metals on a site (21 in Si or Ge), this method was 0.17 eV off on average, or 13% of the gap (32% at worst), and mostly too high, where guessing mid-gap is 25% off. Any that it didn't find in the gap (6) count as at its edge. That passed our mark. It gave no value for 2 more. The tests of the method as it's run here weren't blind: the calculation, and our rules for which values count, were refined after results on those cases had been seen, though nothing was fitted to them."}, "values": {"stable_charges": null, "transition_levels": null}}}, "agreement": "No functional gave this defect settled charges or levels, so there are none to compare.", "explaining_quantities": {"about": "These are for the first supercell, and the charges that came out stable, except those whose energy is only an estimate. Each functional relaxes from the last one's structure, and stops once it's predicted to gain under 8 meV more (16 in r²SCAN, after its first step), so distances may be a few hundredths of an Å off its own minimum, or still the last one's. One k-point can split bonds that should be equal, by as much as 6% for a soft centre in a narrow gap, and so a splitting of that size doesn't show a real distortion. A guest's move off its site may be false too. Orbitals are Kohn–Sham ones at the supercell's one k-point, which misses the band edges, and count from that functional's own valence-band top with no correction for the cell's charge, so they aren't transition levels. The nearest atoms needn't all be bonded.", "host_band_edges_on_r²SCAN's_structure_with_the_mean_potentials_aligned": {"r²SCAN": {"valence_band_top_eV": 0.0, "conduction_band_bottom_eV": 0.7}, "HSE06": {"valence_band_top_eV": -0.5, "conduction_band_bottom_eV": 1.0}}, "r²SCAN": {"moments_and_shares": "within VASP's atomic spheres", "by_charge": {"+4": {"is_settled": false, "nearest_atoms_Å": {"O": [2.1, 2.11, 2.13, 2.13, 2.13, 2.14]}, "largest_move_of_a_host_atom_Å": 0.53, "the_cell's_moment_μB": 0, "highest_filled_orbital": {"eV": 0.26, "percent_on_the_guest": 0}, "lowest_empty_orbital": {"eV": 0.69, "percent_on_the_guest": 1}}, "+2": {"is_settled": false, "nearest_atoms_Å": {"O": [2.1, 2.1, 2.12, 2.13, 2.13, 2.13]}, "largest_move_of_a_host_atom_Å": 0.53, "the_cell's_moment_μB": 0, "highest_filled_orbital": {"eV": 0.13, "percent_on_the_guest": 0}, "lowest_empty_orbital": {"eV": 0.79, "percent_on_the_guest": 2}}}}, "HSE06": {"moments_and_shares": "Hirshfeld's and Voronoi's, in our DFT code", "by_charge": {"+4": {"is_settled": false, "nearest_atoms_Å": {"O": [2.09, 2.1, 2.12, 2.12, 2.13, 2.14]}, "largest_move_of_a_host_atom_Å": 0.54, "the_cell's_moment_μB": 0, "highest_filled_orbital": {"eV": 0.39, "percent_on_the_guest": 0}, "lowest_empty_orbital": {"eV": 1.49, "percent_on_the_guest": 1}}, "+2": {"is_settled": false, "nearest_atoms_Å": {"O": [2.08, 2.09, 2.12, 2.13, 2.13, 2.13]}, "largest_move_of_a_host_atom_Å": 0.55, "the_cell's_moment_μB": 0, "highest_filled_orbital": {"eV": 0.23, "percent_on_the_guest": 0}, "lowest_empty_orbital": {"eV": 1.62, "percent_on_the_guest": 2}}}}, "DD-RSH-CAM": {"moments_and_shares": "Hirshfeld's and Voronoi's, in our DFT code", "by_charge": {"+4": {"is_settled": false, "nearest_atoms_Å": {"O": [2.08, 2.08, 2.12, 2.12, 2.12, 2.13]}, "largest_move_of_a_host_atom_Å": 0.54, "the_cell's_moment_μB": 0, "highest_filled_orbital": {"eV": 0.38, "percent_on_the_guest": 0}, "lowest_empty_orbital": {"eV": 1.52, "percent_on_the_guest": 1}}, "+2": {"is_settled": false, "nearest_atoms_Å": {"O": [2.07, 2.08, 2.12, 2.12, 2.12, 2.13]}, "largest_move_of_a_host_atom_Å": 0.54, "the_cell's_moment_μB": 0, "highest_filled_orbital": {"eV": 0.23, "percent_on_the_guest": 0}, "lowest_empty_orbital": {"eV": 1.67, "percent_on_the_guest": 2}}}}}, "structure": {"host": {"relaxed_in": "r²SCAN", "relaxed_by": "our DFT code", "origin_choice": 2, "cell": {"a": 13.726, "c": 5.99}, "sites": [["Nb", "16f", 0.114, 0.1244, 0.4736], ["Nb", "16f", 0.1251, 0.3845, 0.2206], ["O", "16f", 0.0127, 0.3742, 0.9898], ["O", "16f", 0.0259, 0.3757, 0.5032], ["O", "16f", 0.1251, 0.0129, 0.2573], ["O", "16f", 0.125, 0.0239, 0.7486]], "starting_structure": "a measured one from the Crystallography Open Database"}, "defect_in_r²SCAN": {"supercell_vectors_Å": [[-6.863, -6.863, -2.995], [-6.863, 6.863, -2.995], [0.0, 0.0, -11.981]], "the_16_nearest_atoms_from_the_guest_by_charge_Å": {"+4, not settled": [["O", -0.16, 2.09, -0.03], ["O", 0.18, -2.1, 0.02], ["O", -1.52, -0.48, -1.41], ["O", 1.56, 0.45, -1.37], ["O", -1.54, -0.48, 1.38], ["O", 1.54, 0.49, 1.41], ["Nb", -1.66, 1.59, 1.38], ["Nb", -1.66, 1.59, -1.42], ["Nb", 1.67, -1.59, 1.41], ["Nb", 1.69, -1.61, -1.36], ["Nb", -1.96, -2.18, -0.02], ["Nb", 1.97, 2.19, 0.03], ["O", -0.33, 1.69, 2.96], ["O", 0.37, -1.76, -2.94], ["O", -0.31, 1.69, -2.99], ["O", 0.33, -1.71, 3.01]], "+2, not settled": [["O", -0.18, -2.09, 0.02], ["O", 0.18, 2.09, 0.01], ["O", 1.53, -0.48, 1.39], ["O", -1.52, 0.51, 1.39], ["O", -1.52, 0.49, -1.4], ["O", 1.53, -0.51, -1.4], ["Nb", -1.67, -1.58, -1.37], ["Nb", 1.69, 1.57, -1.37], ["Nb", -1.68, -1.56, 1.39], ["Nb", 1.68, 1.58, 1.39], ["Nb", 1.96, -2.21, 0.0], ["Nb", -1.95, 2.22, 0.0], ["O", 0.37, 1.71, -2.96], ["O", -0.35, -1.74, -2.97], ["O", -0.36, -1.73, 2.98], ["O", 0.37, 1.77, 2.98]]}}}, "notes": {"on all the methods": ["Charges from +4 to +2 were calculated, in a supercell of 96 atoms whose images lie 10.2 Å apart. There, at one mean-value k-point, away from Γ, VASP relaxed 39 defect structures with PBEsol, and then, with r²SCAN, the best at each charge that the defect held. A relaxation stops, often at its first step in the second functional, once it is predicted to gain under 4 meV more in the first or 8 meV in the second (16 after its first step), and that gain is counted. One that runs out of steps may have up to 50 meV left. The size correction (after Kumagai and Oba) uses a static permittivity of 22 to 36 by axis.", "Only its likeliest places were calculated, so a lower one may have been missed.", "A guest that takes a host atom's site, and leaves that atom between the others, can count as this defect too, but the search often misses such forms. The values aren't compared with those of the two as separate defects, which may cost less.", "Only the nearest neighbours are listed, so longer bonds may be left out.", "Every value leaves out spin–orbit coupling, which in r²SCAN hardly changes the host's gap.", "The host was relaxed with its symmetry kept. On a coarser k-mesh that both codes took, VASP's gap with the supercell's PAW files differs from our DFT code's in HSE06 by −0.031 eV (−2.1%).", "DD-RSH-CAM's share of exact exchange comes from the electronic permittivity in r²SCAN, and wasn't made self-consistent. Fitted to the screening in the random-phase approximation on r²SCAN's bands, its inverse range is 1.37 Å⁻¹.", "The search can miss a lower structure. In the quickest 59 settled defects of a random sample, twelve further random starting structures at each charge that they held lowered the least energy at some Fermi level by over 0.1 eV in 8, in r²SCAN's first supercell, and by up to 1.3 eV (26% of that gap). This record's search had no such random structures.", "These energies are the first supercell's alone, at one k-point. ", "To scale any error here, 0.1 eV is 6.7% of this crystal's gap in HSE06. The tests and other runs of ours that the methods' notes cite mostly used earlier builds of the programs."], "on r²SCAN": ["The band edges are HSE06's, by our DFT code, 1.5 eV apart, with the top placed by VASP. Aligned by the mean electrostatic potential, HSE06's valence-band top lies 0.50 eV below r²SCAN's, and its conduction-band bottom 0.31 eV above r²SCAN's, whose gap is 0.70 eV with the supercell's settings. Unless it is said below, a deep level stays put while those edges move, so its depth changes by that edge's shift.", "The defect's levels aren't settled, since the perfect crystal itself gains by the distortion that the defect sets off.", "What follows is what came out all the same, and none of it is settled. Started from the distortion around one of the defect's states, the perfect supercell falls by 0.73 eV in PBEsol, and each state's energy may hold a gain of that kind. As the Fermi level rises through the gap, the defect's charge goes from +4 to +2, then +1, then 0. (+4/+2) isn't settled: at a charge of +3, no sure result came of the search for a distortion that traps its electron. Whatever that state's energy, the charges +4 and +2 cross 0.73 eV above the valence-band top and 0.77 eV below the conduction-band bottom. The charge of +2 may not be stable at all, since the state at a charge of +3 may lie lower. (+2/+1) isn't settled: at a charge of +1, its electron might trap itself in so polar a crystal, and no distortion that would trap it was calculated. (+1/0) isn't settled: at a charge of +1, its electron might trap itself in so polar a crystal, and no distortion that would trap it was calculated. It isn't known whether the defect can turn negative.", "At a charge of +4, it has 6 O at 2.10 to 2.14 Å. At a charge of +2, it has 6 O at 2.10 to 2.13 Å.", "Formation energy, not settled: 0.97 eV with the Fermi level in mid-gap (−1.98 eV at the valence-band top and 2.23 eV or less at the conduction-band bottom), under the conditions of growth that favour the defect most, with a chemical potential, counted from the element at 0 K, of 0.00 eV for Mo, in equilibrium with elemental Mo. Where the energy is below zero, the defect would form until it had moved the Fermi level.", "Where Mo has a partly filled d or f shell, its levels are less sure, since r²SCAN misplaces such a shell. No sure result came of the search for a distortion that traps an electron at a charge of +4, so a lower state at a charge of +3 may have been missed.", "These further numbers aren't settled. A state at a charge of +3 isn't counted, since a carrier might trap itself more deeply. If it is counted, then by r²SCAN's own states, at +4, +3 and +2, the metastable (+4/+3) lies 0.65 eV below the conduction-band bottom. With a calculated band mass of 8.6 free-electron masses, a hydrogen-like model would bind the electron at a charge of +1 by roughly 0.51 eV, though it doesn't hold for so tight an orbit.", "The chemical potentials rest on energies at 0 K in r²SCAN, by our DFT code, of the elements, the host and any competing phases, each relaxed within its symmetry and searched for lower magnetic states in small cells. Those phases were picked from lists of known and predicted crystals by earlier calculations and learned potentials' estimates, so one may have been missed. Unmeasured cells that seem to be only the host with a little of the guest weren't counted."], "on HSE06": ["The defect's levels aren't settled, since the perfect crystal itself gains by the distortion that the defect sets off. What follows is what came out all the same, and none of it is settled. Started from the distortion around one of the defect's states, the perfect supercell falls by 0.73 eV in PBEsol, and each state's energy may hold a gain of that kind.", "Our DFT code then relaxed the perfect cell and three of the defect's structures in HSE06, on the same lattice. The perfect cell's atoms moved by up to 0.03 Å, which gained 0.30 eV, and the defect's structures were given the same moves beforehand. The valence-band top and the gap of 1.50 eV are HSE06's by our DFT code for the crystal's own cell, whose atoms were relaxed likewise, but on a k-mesh and with its symmetry kept. That hardly changed the gap.", "At each structure's end our DFT code searched for a lower electronic state, with the net spin free. The atoms were held in that search, so it can miss a state that is lower only once they have moved. For the states that count it found none more than 0.03 eV lower.", "As the Fermi level rises through the gap, the defect's charge goes from +4 to +2, then +1, then 0. (+4/+2) isn't settled: at a charge of +3, no sure result came of the search for a distortion that traps its electron. Whatever that state's energy, the charges +4 and +2 cross 0.71 eV above the valence-band top and 0.79 eV below the conduction-band bottom. The charge of +2 may not be stable at all, since the state at a charge of +3 may lie lower. (+2/+1) isn't settled: at a charge of +1, its electron might trap itself in so polar a crystal, and no distortion that would trap it was calculated. (+1/0) isn't settled: at a charge of +1, its electron might trap itself in so polar a crystal, and no distortion that would trap it was calculated. It isn't known whether the defect can turn negative.", "Counting from the valence-band top, the study from r²SCAN's energies, in the same gap, has (+4/+2) unsettled at 0.73 eV; (+2/+1) not settled; (+1/0) not settled.", "At a charge of +4, it has 6 O at 2.09 to 2.14 Å. At a charge of +2, it has 6 O at 2.08 to 2.13 Å.", "The defect's own relaxation in HSE06 gained 0.84 eV at +4 and 0.83 eV at +2.", "Where Mo has a partly filled d or f shell, its levels are less sure, since its starting structures and spins come from semilocal functionals, and a hybrid too can misplace such a shell. No sure result came of the search for a distortion that traps an electron at a charge of +4, so a lower state at a charge of +3 may have been missed.", "These further numbers aren't settled. A state at a charge of +3 isn't counted, since a carrier is held only weakly or loosely, and a distortion that wasn't calculated might trap it. If it is counted, then by HSE06's own states, at +4, +3 and +2, the metastable (+4/+3) lies 0.63 eV below the conduction-band bottom, and the uncounted state at a charge of +3 misses being stable by 0.15 eV."], "on DD-RSH-CAM": ["The defect's levels aren't settled, since the perfect crystal itself gains by the distortion that the defect sets off. What follows is what came out all the same, and none of it is settled. Started from the distortion around one of the defect's states, the perfect supercell falls by 0.73 eV in PBEsol, and each state's energy may hold a gain of that kind.", "Our DFT code then relaxed the perfect cell and three of the defect's structures in DD-RSH-CAM, on the same lattice. The perfect cell's atoms moved by up to 0.04 Å, which gained 0.40 eV, and the defect's structures were given the same moves beforehand. The valence-band top and the gap of 1.53 eV are DD-RSH-CAM's by our DFT code for the crystal's own cell, whose atoms were relaxed likewise, but on a k-mesh and with its symmetry kept. That narrowed the gap by 0.02 eV. DD-RSH-CAM's share of exact exchange falls from 100% at short range to 10% at long range, which is the inverse of the crystal's electronic permittivity, and is half way between at 0.3 Å. Where a band edge is made of d levels whose shell isn't full, DD-RSH-CAM's gap can be far too wide: by 1 to 3 eV in the monoxides from MnO to NiO (Liu et al., 2020, J. Phys.: Condens. Matter 32, 015502). In our tests it is 0.7 eV too wide in TiO₂, whose shell is empty, and in LiCoO₂, whose cobalt has no moment, it is 6.5 eV where HSE06 gives 4.2.", "At each structure's end our DFT code searched for a lower electronic state, with the net spin free. The atoms were held in that search, so it can miss a state that is lower only once they have moved. For the states that count it found none more than 0.03 eV lower.", "As the Fermi level rises through the gap, the defect's charge goes from +4 to +2, then +1, then 0. (+4/+2) isn't settled: at a charge of +3, no sure result came of the search for a distortion that traps its electron. Whatever that state's energy, the charges +4 and +2 cross 0.72 eV above the valence-band top and 0.81 eV below the conduction-band bottom. The charge of +2 may not be stable at all, since the state at a charge of +3 may lie lower. (+2/+1) isn't settled: at a charge of +1, its electron might trap itself in so polar a crystal, and no distortion that would trap it was calculated. (+1/0) isn't settled: at a charge of +1, its electron might trap itself in so polar a crystal, and no distortion that would trap it was calculated. It isn't known whether the defect can turn negative.", "Counting from the valence-band top, the study from r²SCAN's energies, in HSE06's gap of 1.5 eV, has (+4/+2) unsettled at 0.73 eV; (+2/+1) not settled; (+1/0) not settled.", "At a charge of +4, it has 6 O at 2.08 to 2.13 Å. At a charge of +2, it has 6 O at 2.07 to 2.13 Å.", "The defect's own relaxation in DD-RSH-CAM gained 1.00 eV at +4 and 1.02 eV at +2.", "Where Mo has a partly filled d or f shell, its levels are less sure, since its starting structures and spins come from semilocal functionals, and a hybrid too can misplace such a shell. No sure result came of the search for a distortion that traps an electron at a charge of +4, so a lower state at a charge of +3 may have been missed.", "These further numbers aren't settled. A state at a charge of +3 isn't counted, since a carrier is held only weakly or loosely, and a distortion that wasn't calculated might trap it. If it is counted, then by DD-RSH-CAM's own states, at +4, +3 and +2, the metastable (+4/+3) lies 0.66 eV below the conduction-band bottom, and the uncounted state at a charge of +3 misses being stable by 0.15 eV."]}, "run_times": ["HSE06 single point, with a search for lower states, in our DFT code (96 atoms): 24 s on one H100.", "HSE06 relaxation, with a search for lower states, in our DFT code (96 atoms): 22 s on one H200.", "HSE06 band edges of the host in our DFT code (48 atoms): 78 s on 16 vCPUs (AMD EPYC).", "HSE06 relaxation of the host's own cell in our DFT code (48 atoms): 531 s on 8 vCPUs (AMD EPYC).", "HSE06 band edges of the host in our DFT code (48 atoms): 174 s on 8 vCPUs (AMD EPYC).", "HSE06 relaxation, with a search for lower states, in our DFT code, 4 runs (96 to 97 atoms): 2,097 to 8,467 s each on 8 vCPUs (AMD EPYC, Intel Xeon).", "DD-RSH-CAM single point, with a search for lower states, in our DFT code (96 atoms): 1,135 s on 8 vCPUs (AMD EPYC).", "DD-RSH-CAM relaxation, with a search for lower states, in our DFT code, 5 runs (96 to 97 atoms): 818 to 37,011 s each on 8 vCPUs (AMD EPYC, Intel Xeon).", "DD-RSH-CAM band edges of the host in our DFT code (48 atoms): 197 s on 16 vCPUs (AMD EPYC).", "DD-RSH-CAM relaxation of the host's own cell in our DFT code (48 atoms): 778 s on 8 vCPUs (AMD EPYC).", "DD-RSH-CAM band edges of the host in our DFT code (48 atoms): 281 s on 8 vCPUs (AMD EPYC)."]}